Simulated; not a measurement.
{"formula": "Zr6ZnSn", "space_group": "Pm-3", "property": "surface energy and work function", "of": {"face": "(1 1 0)", "terminations": ["half a plane of Zr, with ZnSn at 0.98 Å beneath it as cut", "half a plane of Zr, with 2 Zr at 0.98 Å and 2 Zr at 1.97 Å beneath it as cut"]}, "method": {"name": "r²SCAN on a slab", "program": "dft", "known_error": "In our r²SCAN tests, work functions were 0.2 eV too low on average and up to 0.7 (37 faces of 16 crystals), and five elements' mean surface energies within 21% of measurement; compounds' are untested."}, "notes": ["The surface stress is rough: in our test on one face of a metal, it went from 0.8 to 1.9 N/m with the mesh and the thickness.", "The cut leaves half of one plane on each side, and a face that ends in a whole plane can have very different values.", "The cut breaks 27.4 Zr–Zr (2.73 to 3.41 Å), 11.4 Zr–Sn (3.12 Å) and 11.4 Zr–Zn (3.10 Å) bonds per nm², for the two new faces together.", "The slab's two sides differ, so its energy and stress are their means, and any pair of numbers is in the order of the terminations.", "The slab is bare and stoichiometric. A learned potential (PET-OMat) chose its cut and starting positions, from which r²SCAN relaxed it, with its middle held. A reconstruction may have been missed, and no other thickness was tried.", "The values leave out spin–orbit coupling."], "values": {"mean_surface_energy_J_per_m2": 1.8, "work_function_eV": [3.74, 3.44], "mean_tensile_surface_stress_averaged_over_directions_N_per_m": 1.2, "outer_atoms_move_out_from_slab_middle_A": [{"Zr": -0.22}, {"Zr": -0.14}]}, "structure": {"cell": {"a": 5.569}, "sites": [["Zr", "6f", 0.2453, 0, 0.5], ["Zn", "1a", 0, 0, 0], ["Sn", "1b", 0.5, 0.5, 0.5]], "relaxed_in": "r²SCAN", "starting_structure": "a calculated one from the Alexandria database", "slab": {"atoms": 48, "thickness_A": 11.8, "surface_cell": {"a": 5.57, "b": 15.75, "gamma": 90.0}}}, "ground_state": {"method": "r²SCAN", "program": "dft", "energy_above_hull_meV_per_atom": 44, "magnetic_order": "none"}, "notes_on_the_results": {"notes": ["Another cut of this face gives 1.77 J/m², as the mean of its two sides.", "Another cut of this face gives 1.78 J/m²."]}, "run_times": {"this_property": ["The learned potential PET-OMat, first guess at the structure, which DFT may not use (8 atoms): 11 s on 4 vCPUs (AMD EPYC).", "The learned potential PET-OMat, screening and relaxations of candidate slabs, 3 runs (at most 112 atoms): from 35 s (1 face) to 2.7 min (9 faces) on 16 vCPUs, summing to 3.9 min.", "r²SCAN relaxation in a fixed cell, 6 runs (cell with vacuum): from 25 s (24 atoms, 49 k-points, 5 steps) to 2.2 min (48 atoms, 21 k-points, 7 steps) on 16 vCPUs, summing to 6.8 min.", "r²SCAN single point, 9 runs: from 15 s (16 atoms, 588 k-points) to 3.5 min (48 atoms, 49 k-points, cell with vacuum) on 16 vCPUs, summing to 11 min.", "r²SCAN single point, 3 runs (8 atoms): from 46 s (1,200 k-points) to 2.6 min (1,218 k-points) on 4 vCPUs (Intel Xeon), summing to 4.7 min.", "Together these used 6.1 vCPU-hours.", "These runs were for 6 cuts of its faces together."]}}